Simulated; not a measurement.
{"formula": "Pd2Zn4GaAl", "space_group": "P-6m2", "property": "relaxed structure and formation energy", "method": {"name": "r²SCAN", "program": "dft", "known_error": "On alloys and other crystals with few anions or none in our tests, it missed measured formation enthalpies by 0.05 eV per atom and volumes by 1.5% on average. Its competing phases and elements may have used any of our builds. Put on one zero, their energies agreed within 0.13 meV per atom in nine of ten, but about one magnetic run in fifty ended in another state."}, "notes": ["A learned potential took the relaxation's first steps, and DFT finished it. No distortion of lower symmetry was looked for, except any that an order of spins or orbitals brings, so the crystal may be unstable against one.", "The hull is built from a list of measured and predicted phases of these elements, in the same method. Most of those were relaxed by a learned potential and then loosely by DFT, which in a few left the potential's cell as it was.", "In our tests the cohesive energies of 22 transition metals missed by 0.4 eV per atom on average, and a compound carries its elements' errors in proportion.", "The states at the Fermi level are averaged over about 0.1 eV.", "A label such as Pd1 counts that element's sites, in the structure's order.", "Our list of phases has no other structure of this formula, so none was compared."], "values": {"formation_energy_eV_per_atom": -0.375, "energy_above_hull_meV_per_atom": 58, "cohesive_energy_eV_per_atom": 2.94, "band_gap_eV": 0.0, "states_at_fermi_level_per_eV_per_atom": 0.21, "unenhanced_sommerfeld_coefficient_mJ_per_K2_per_mol_of_atoms": 0.5, "density_g_per_cm3": 7.72, "volume_Å3_per_atom": 15.36, "magnetic_order": "none", "dimensions_of_bonding": 3, "is_polar": false, "nearest_neighbours_Å": {"Pd–Al": 2.45, "Pd–Ga": 2.45, "Pd–Zn": 2.58}, "neighbours": {"Pd1": "3 Ga at 2.45 Å and 8 Zn (2 at 2.61 and 6 at 2.80 Å)", "Pd2": "3 Al at 2.45 Å and 8 Zn (2 at 2.58 and 6 at 2.79 Å)", "Zn1": "4 Pd (1 at 2.61 and 3 at 2.79 Å), 4 Zn (1 at 2.69 and 3 at 2.74 Å) and 3 Al at 2.79 Å", "Zn2": "4 Pd (1 at 2.58 and 3 at 2.80 Å), 4 Zn at 2.74 Å and 3 Ga at 2.80 Å", "Ga": "3 Pd at 2.45 Å and 6 Zn at 2.80 Å", "Al": "3 Pd at 2.45 Å and 6 Zn at 2.79 Å"}, "shortest_distances_of_other_pairs_Å": {"Ga–Al": 3.95}, "lowest_mixture_of_other_formulas": [{"formula": "Pd2Zn11", "space_group": "I-43m", "share_of_atoms": 0.591, "formation_energy_eV_per_atom": -0.261, "structure_is_by_analogy": true}, {"formula": "PdAl", "space_group": "P2_13", "share_of_atoms": 0.25, "formation_energy_eV_per_atom": -0.926, "structure_is_from": "the Materials Project"}, {"formula": "Pd3Ga7", "space_group": "Im-3m", "share_of_atoms": 0.114, "formation_energy_eV_per_atom": -0.418, "structure_is_from": "the Materials Project"}, {"formula": "Ga", "share_of_atoms": 0.045}], "energy_above_that_mixture_meV_per_atom": 58}, "structure": {"cell": {"a": 4.238, "c": 7.9}, "sites": [["Pd", "1a", 0, 0, 0], ["Pd", "1d", "1/3", "2/3", 0.5], ["Zn", "2g", 0, 0, 0.3298], ["Zn", "2h", "1/3", "2/3", 0.1733], ["Ga", "1e", "2/3", "1/3", 0], ["Al", "1f", "2/3", "1/3", 0.5]], "relaxed_in": "r²SCAN", "before_relaxation": {"source": "a calculated one from the Open Quantum Materials Database", "space_group": "P-6m2", "cell": {"a": 4.28, "c": 8.012}, "sites": [["Pd", "1a", 0, 0, 0], ["Pd", "1d", "1/3", "2/3", 0.5], ["Zn", "2g", 0, 0, 0.3286], ["Zn", "2h", "1/3", "2/3", 0.1738], ["Ga", "1e", "2/3", "1/3", 0], ["Al", "1f", "2/3", "1/3", 0.5]]}}, "notes_on_the_results": {"notes": ["The formation energy is relative to fcc Pd (ferromagnetic in r²SCAN, unlike the real metal; the moments lower that metal by about 10 meV per Pd atom), hcp Zn, α-Ga and fcc Al.", "No lower state came from starting with parallel spins."]}, "run_times": {"relaxation_and_ground_state": ["The learned potential PET-MAD, first guess at the structure, which DFT may not use (8 atoms): 10 s on 4 vCPUs (AMD EPYC).", "r²SCAN single point, 5 runs (8 atoms): from 6 s (81 k-points, spin-polarised) to 12 s (1,008 k-points) on 4 vCPUs (AMD EPYC), summing to 45 s.", "r²SCAN relaxation (8 atoms, 405 k-points, 6 steps): 12 s on 4 vCPUs (AMD EPYC).", "r²SCAN relaxation (8 atoms, 1,008 k-points, 5 steps): 15 s on 16 vCPUs (Intel Xeon).", "r²SCAN single point with band energies (8 atoms, 405 k-points, bands at 168 k-points): 35 s on 4 vCPUs (Intel Xeon).", "Together these used 11 vCPU-minutes."]}}